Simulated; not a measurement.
{"formula": "Fr2NiCl4", "space_group": "I4/mmm", "property": "Bader charges", "method": {"name": "r²SCAN+U+rVV10 (U = 2.4 eV on Ni), with Bader's analysis of the density", "program": "our DFT code", "known_error": "In our tests on over 100 crystals, our DFT code's and VASP's mean charges of an element differed by 0.01 e in the median, and by about 0.3 e at most, in perchlorates, where our DFT code's match a calculation with all the electrons."}, "notes": ["A Bader charge is not an oxidation state: in a salt it's usually smaller, and in an alloy it also counts how the atoms share the space.", "Our own script averages the atoms' charges, and gives any maximum of the density on a bond between two like atoms of a non-metal or metalloid to those atoms.", "The values leave out spin–orbit coupling.", "The remaining notes are on the crystal's structure and ground state.", "Nearly all the compounds of Fr from which the hull is built are copies of like elements' compounds, so a missing competing phase is likelier than usual.", "In our tests on five chlorides and bromides, the gap in r²SCAN with a U was up to 1.5 eV too narrow.", "r²SCAN+U+rVV10 can choose the wrong magnetic order, or give one to a crystal that really has none."], "values": {"mean_charges_e": {"Fr": 0.87, "Ni": 1.19, "Cl": -0.73}, "mean_basin_volumes_Å3": {"Fr": 40.8, "Ni": 10.7, "Cl": 28.9}}, "structure": {"cell": {"a": 5.025, "c": 16.814}, "sites": [["Fr", "4e", 0, 0, 0.3533], ["Ni", "2a", 0, 0, 0], ["Cl", "4c", 0, 0.5, 0], ["Cl", "4e", 0, 0, 0.1409]], "relaxed_in": "r²SCAN+U+rVV10 (U = 2.4 eV on Ni)", "starting_structure": "a guess, made by putting other elements into another crystal's structure, with its cell estimated from like compounds, by learned potentials and a fit to DFT's volumes"}, "ground_state": {"method": "r²SCAN+U+rVV10", "program": "our DFT code", "energy_above_hull_meV_per_atom": 41, "magnetic_order": "antiferromagnetic"}, "notes_on_the_results": {"notes": ["The basins leave out 2% of the cell, where the density is under 0.001 electrons per bohr³."]}, "run_times": {"this_property": ["Our DFT code, r²SCAN+U+rVV10 single point with Bader charges (14 atoms, 120 k-points, spin-polarised): 36 s on 16 vCPUs (Intel Xeon)."]}}